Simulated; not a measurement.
{"formula": "Ti4C3N", "space_group": "Pm-3m", "property": "phonon spectrum", "method": {"name": "harmonic phonons by finite displacements in r²SCAN", "program": "The DFT code for the forces and phonopy 4.13 for the interpolation, with our own scripts for the force constants and sums", "known_error": "In our tests on crystals that r²SCAN makes metals without moments, the entropy at 298 K was typically 2% from the measured one and at worst 13% too low (13 crystals), the highest optical frequency at Γ, without any longitudinal shift, typically 4% and at worst 14% (14), and the zone's boundary wasn't tested."}, "notes": ["The force constants are from frozen waves at 5 distinct wavevectors, on a superlattice that is at least 12 Å across.", "The electrons are smeared by 0.15 eV, which weakens any anomaly that comes from the Fermi surface.", "The sums over the modes are given whether or not the crystal survives to each temperature, and leave out anharmonicity, thermal expansion and the electrons' part.", "The k-points can move a metal's low modes far: in our tests a denser mesh raised one by half in one metal, and made a large imaginary one real in another.", "An instability that the Fermi surface causes between the calculated wavevectors could be missed, as could a weak one to a uniform strain.", "The Debye temperature is that of a Debye spectrum with the same mean frequency, and can lie far from the usual one, which rests on the sound waves.", "The dispersion's lines are in the reciprocal axes of the conventional cell, and run from Γ up to the wave that doubles the primitive cell. A point with * is interpolated, which is least sure for the lowest branches, and can make a real mode imaginary."], "structure": {"cell": {"a": 4.301}, "sites": [["Ti", "1a", 0, 0, 0], ["Ti", "3c", 0, 0.5, 0.5], ["C", "3d", 0.5, 0, 0], ["N", "1b", 0.5, 0.5, 0.5]], "relaxed_in": "r²SCAN", "starting_structure": "an ordered model of a disordered alloy, made by putting other elements into a structure from the Materials Project or the Crystallography Open Database and relaxing it with the learned potential PET-OMat"}, "values": {"has_imaginary_modes": false, "highest_frequency_cm-1": 758, "optical_frequencies_at_gamma_cm-1": [292, 292, 292, 294, 294, 294, 351, 351, 351, 500, 500, 500, 549, 549, 549, 556, 556, 556, 615, 615, 615], "frequencies_at_zone_boundary_cm-1": {"M": [168, 238, 238, 246, 266, 278, 278, 292, 377, 392, 400, 400, 486, 548, 548, 568, 568, 588, 596, 619, 671, 671, 708, 715], "R": [197, 197, 256, 256, 256, 257, 257, 257, 457, 461, 461, 461, 533, 533, 533, 589, 589, 589, 600, 600, 729, 729, 729, 758], "X": [213, 213, 217, 217, 269, 294, 308, 308, 335, 336, 336, 341, 491, 491, 543, 543, 555, 574, 574, 601, 601, 660, 668, 679]}, "dispersion_cm-1": {"(ζ, 0, 0)": {"ζ = 0": [0, 0, 0, 292, 292, 292, 294, 294, 294, 351, 351, 351, 500, 500, 500, 549, 549, 549, 556, 556, 556, 615, 615, 615], "ζ = 1/8*": [54, 54, 94, 289, 289, 293, 293, 295, 300, 350, 350, 351, 497, 497, 506, 547, 547, 554, 554, 565, 569, 614, 614, 626], "ζ = 1/4*": [111, 111, 174, 275, 275, 294, 294, 302, 314, 345, 345, 348, 493, 493, 523, 544, 544, 555, 555, 604, 605, 610, 610, 652], "ζ = 3/8*": [167, 167, 235, 250, 250, 302, 302, 306, 329, 340, 340, 342, 491, 491, 543, 543, 545, 566, 566, 605, 605, 644, 646, 675], "ζ = 1/2": [213, 213, 217, 217, 269, 294, 308, 308, 335, 336, 336, 341, 491, 491, 543, 543, 555, 574, 574, 601, 601, 660, 668, 679]}, "(ζ, ζ, 0)": {"ζ = 0": [0, 0, 0, 292, 292, 292, 294, 294, 294, 351, 351, 351, 500, 500, 500, 549, 549, 549, 556, 556, 556, 615, 615, 615], "ζ = 1/8*": [76, 81, 129, 283, 287, 289, 294, 297, 304, 348, 348, 354, 495, 503, 504, 546, 552, 552, 563, 564, 580, 612, 622, 628], "ζ = 1/4*": [143, 151, 242, 254, 279, 281, 286, 286, 337, 339, 357, 367, 486, 515, 521, 548, 550, 564, 590, 599, 605, 637, 639, 662], "ζ = 3/8*": [171, 220, 229, 254, 265, 277, 278, 318, 336, 373, 389, 391, 484, 536, 541, 559, 560, 587, 596, 611, 646, 659, 690, 700], "ζ = 1/2": [168, 238, 238, 246, 266, 278, 278, 292, 377, 392, 400, 400, 486, 548, 548, 568, 568, 588, 596, 619, 671, 671, 708, 715]}, "(ζ, ζ, ζ)": {"ζ = 0": [0, 0, 0, 292, 292, 292, 294, 294, 294, 351, 351, 351, 500, 500, 500, 549, 549, 549, 556, 556, 556, 615, 615, 615], "ζ = 1/8*": [96, 96, 155, 281, 281, 289, 296, 296, 306, 343, 354, 354, 500, 500, 503, 547, 550, 550, 576, 576, 579, 620, 620, 630], "ζ = 1/4": [169, 169, 255, 255, 276, 284, 286, 286, 308, 373, 385, 385, 508, 508, 521, 554, 555, 555, 611, 611, 633, 649, 649, 677], "ζ = 3/8*": [199, 199, 246, 246, 263, 265, 265, 268, 409, 433, 437, 437, 525, 525, 534, 576, 578, 578, 604, 604, 698, 706, 706, 734], "ζ = 1/2": [197, 197, 256, 256, 256, 257, 257, 257, 457, 461, 461, 461, 533, 533, 533, 589, 589, 589, 600, 600, 729, 729, 729, 758]}}, "density_of_states": {"bin_width_cm-1": 40, "percent_of_modes": [0, 0, 1, 1, 4, 5, 12, 10, 6, 6, 3, 0, 7, 11, 11, 9, 7, 5, 1]}, "mean_frequency_cm-1": 438, "mean_frequency_by_element_cm-1": {"Ti": 296, "C": 601, "N": 518}, "debye_temperature_of_the_mean_frequency_K": 841, "widest_gap_cm-1": 23, "branch_groups": [{"branches": 12, "range_cm-1": [0, 461], "kinetic_energy_percent": {"Ti": 97}}, {"branches": 12, "range_cm-1": [484, 758], "kinetic_energy_percent": {"C": 73, "N": 24}}], "zero_point_energy_meV_per_atom": 81.5, "vibrational_free_energy_meV_per_atom": {"50 K": 82, "100 K": 81, "200 K": 77, "298 K": 67, "600 K": 2, "1000 K": -137}, "vibrational_entropy_J_per_K_mol_atoms": {"50 K": 0.2, "100 K": 1.6, "200 K": 7.0, "298 K": 12.9, "600 K": 27.1, "1000 K": 39.1}, "isochoric_heat_capacity_J_per_K_mol_atoms": {"50 K": 0.6, "100 K": 4.1, "200 K": 12.2, "298 K": 17.2, "600 K": 22.5, "1000 K": 24.0}, "isochoric_specific_heat_at_298_K_J_per_g_K": 0.57, "mean_on_site_force_constant_N_per_m": {"Ti": 267, "C": 261, "N": 226}, "rms_displacement_along_one_axis_at_298_K_Å": {"Ti": 0.052, "C": 0.056, "N": 0.057}, "rms_displacement_along_one_axis_at_0_K_Å": {"Ti": 0.036, "C": 0.049, "N": 0.049}}, "ground_state": {"method": "r²SCAN", "program": "dft", "energy_above_hull_meV_per_atom": 0, "magnetic_order": "none"}, "notes_on_the_results": {"notes": ["The zone's boundary is listed only where a wave doubles the cell. The softest mode there has 98% of its kinetic energy on Ti. Ti moves furthest."]}, "run_times": {"this_property": ["r²SCAN single point (8 atoms, 1,024 k-points): 7 s on 4 vCPUs (AMD EPYC).", "r²SCAN single point, 13 runs: from 16 s (8 atoms, 1,024 k-points) to 82 s (32 atoms, 256 k-points) on 16 vCPUs (AMD EPYC), summing to 8.2 min.", "phonopy, phonon spectrum and thermal properties from given force constants (8 atoms): 2 s on 4 vCPUs (AMD EPYC).", "phonopy, phonon density of states from given force constants (8 atoms): 2 s on 4 vCPUs (AMD EPYC).", "phonopy, phonon dispersion from given force constants (8 atoms): 2 s on 4 vCPUs (AMD EPYC).", "Together these used 2.2 vCPU-hours."]}}